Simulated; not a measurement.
{"formula": "EuBiW2O9", "space_group": "Pnma", "property": "relaxed structure and ground state", "method": {"name": "revPBE", "program": "dft", "in_general": "The crystal is relaxed with density functional theory in a plane-wave PAW code, using revPBE, a GGA functional, with spin. DFT starts from a learned potential's guess (PET-MAD or PET-OMat) where that lies near the starting structure, and from the starting structure too where the guess goes far. A few collinear magnetic orders are tried wherever a moment survives, and the relaxation keeps the starting symmetry unless such an order lowers it. All this is at 0 K, for perfectly ordered crystals, without zero-point energy, spin–orbit coupling, a Hubbard U or long-range dispersion forces.", "caveats": ["The ground state's runs didn't search the filling of the open d or f shell, so a state of lower energy, perhaps with a gap, may have been missed."]}, "notes": ["Eu's 4f electrons are in the valence. Functionals often place such levels poorly, and we haven't tested revPBE on them."], "caution": "Some of these results are doubtful; see the notes after them.", "structure": {"cell": {"a": 33.306, "b": 5.782, "c": 4.07}, "sites": [["Eu", "4c", 0.1682, 0.25, 0.2289], ["Bi", "4c", 0.0252, 0.25, 0.801], ["W", "4c", 0.2938, 0.25, 0.2964], ["W", "4c", 0.4204, 0.25, 0.788], ["O", "4c", 0.2411, 0.25, 0.2231], ["O", "4c", 0.2975, 0.25, 0.7358], ["O", "4c", 0.4264, 0.25, 0.2282], ["O", "8d", 0.0296, 0.5229, 0.2268], ["O", "8d", 0.1124, 0.5072, 0.2295], ["O", "8d", 0.1796, 0.0225, 0.7247]], "relaxed_in": "revPBE", "starting_structure": "a measured one from the Crystallography Open Database", "before_relaxation": {"space_group": "Pnma", "cell": {"a": 32.295, "b": 5.652, "c": 3.985}, "sites": [["Eu", "4c", 0.1667, 0.25, 0.2364], ["Bi", "4c", 0.0276, 0.25, 0.794], ["W", "4c", 0.294, 0.25, 0.3002], ["W", "4c", 0.422, 0.25, 0.7976], ["O", "4c", 0.2414, 0.25, 0.226], ["O", "4c", 0.2984, 0.25, 0.742], ["O", "4c", 0.4269, 0.25, 0.243], ["O", "8d", 0.0281, 0.5237, 0.2357], ["O", "8d", 0.1114, 0.5047, 0.2329], ["O", "8d", 0.1788, 0.0254, 0.7294]]}}, "values": {"volume_Å3_per_atom": 15.07, "density_g_per_cm3": 7.39, "formation_energy_eV_per_atom": -2.05, "band_gap_eV": 0.0, "magnetic_order": "ferromagnetic", "net_spin_moment_μB_per_formula_unit": 6.02, "largest_atomic_spin_moment_μB": 6.03}, "measured": ["The calculation began from the structure of COD 7016236 (Li et al., Dalton Transactions, 2011, doi:10.1039/c1dt10460h)."], "notes_on_the_results": {"notes": ["Relaxed EuBiW₂O₉: space group Pnma, 52 atoms in the primitive cell, 15.07 Å³ per atom, 7.39 g/cm³", "Neighbours: Eu has 7 O at 2.38 to 2.47 Å [2 more O at 3.11 Å]. Bi has 6 O (2 at 2.25, 2 at 2.35 and 2 at 2.82 Å) [2 more O at 3.32 Å]. W1 has 5 O (4 at 1.78 to 1.83 and 1 at 2.29 Å) [WO₅ trigonal bipyramid]. W2 has 6 O (3 at 1.79 to 1.80 and 3 at 2.14 to 2.29 Å) [WO₆ octahedron, uneven bonds, angles 76 to 103°]. O1 and O5 have 1 W at 1.78 to 1.79 Å and 1 Eu at 2.38 to 2.43 Å. O2 and O3 have 2 W (1 at 1.79 to 1.80 and 1 at 2.29 Å) (168 to 173° apart). O4 has 1 W at 2.14 Å and 3 Bi (1 at 2.25, 1 at 2.35 and 1 at 2.82 Å). O6 has 1 W at 1.83 Å and 2 Eu at 2.44 and 2.47 Å. The shortest Bi–W distance is 3.51 Å, Eu–W 3.61 Å and Bi–Bi 3.72 Å.", "DFT ends in this structure both from the starting structure and from a learned potential's guess.", "Formation energy: −2.050 eV per atom, from bcc Eu (space group Im-3m, antiferromagnetic in revPBE), rhombohedral Bi (space group R-3m), bcc W (space group Im-3m) and O₂ molecules.", "A moment of about 6 μB marks Eu as trivalent, or nearly so. The real trivalent ion has no moment in its ground state, since its orbital moment, which is left out here, cancels its spin. Functionals also tend to put its one empty majority-spin 4f level too low, which can make a gap far too narrow.", "Magnetism: undecided, since the lowest states are too close to rank with confidence. One has opposed spins and no net moment, and the results here are for another, which is ferromagnetic, with a net moment of 6.02 μB per formula unit (μ₀M = 0.358 T). The moments within atomic spheres, whose radii are about 0.4 of each atom's shortest bond and so grow with it, are Eu 6.03, O6 −0.04 μB.", "This is the lowest state found from 13 collinear starts. On the structure relaxed from parallel spins, rougher runs with fewer k-points give the states these energies in meV per Eu, by the share of Eu–Eu pairs that are opposed: parallel, 0; none at 4.07 Å, none at 5.78 Å, none at 6.50 Å and all at 11.72 Å, +0.5; none at 4.07 Å, none at 5.78 Å, all at 6.50 Å and none at 11.72 Å, +1.0; none at 4.07 Å, none at 5.78 Å, all at 6.50 Å and all at 11.72 Å, +1.5; all at 4.07 Å, none at 5.78 Å, half at 6.50 Å and none at 11.72 Å, +5.1. With the full k-points, and relaxed only where that promised a gain, the best other state lies 0.3 meV per Eu higher. The list leaves out further states, from +2.2 up.", "Band gap (revPBE): none, or under 0.05 eV. Its Fermi level lies about 0.2 eV below a gap of about 2.8 eV, with 4 holes between them for every 52 atoms. The density of states at the Fermi level, averaged over about 0.1 eV, is 0.51 per eV per atom. Its spin polarisation is 81%, in favour of the majority spin. It is on the verge of being a half-metal, and isn't counted as one: the minority spin has a gap of 3.05 eV, with the Fermi level within 0.05 eV of its lower edge."], "on_the_method": {"caveats": ["A moment of about 6 μB marks Eu as trivalent, or nearly so. The real trivalent ion has no moment in its ground state, since its orbital moment, which is left out here, cancels its spin. Functionals also tend to put its one empty majority-spin 4f level too low, which can make a gap far too narrow."]}}, "run_times": {"this_calculation": ["The learned potential PET-OMat, first guess at the structure, which DFT may not use (52 atoms): 15 s on 4 vCPUs (AMD EPYC).", "revPBE single point, 20 runs (spin-polarised): from 16 s (52 atoms, 35 k-points, light settings) to 5.1 min (104 atoms, 60 k-points) on 16 vCPUs, summing to 22 min.", "revPBE relaxation, 3 runs (52 atoms, spin-polarised): from 36 s (35 k-points, 2 steps) to 2.5 min (20 k-points, 7 steps) on 16 vCPUs, summing to 4.5 min.", "revPBE single point with band energies, 4 runs (52 atoms, 120 k-points, spin-polarised): from 65 s (bands at 10 k-points) to 3.1 min (bands at 6 k-points) on 16 vCPUs, summing to 9.2 min.", "Together these used 9.5 vCPU-hours."]}}